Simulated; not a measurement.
{"formula": "InPS4", "space_group": "I-4", "property": "relaxed structure and ground state", "method": {"name": "PBE", "program": "dft", "in_general": "The crystal is relaxed with density functional theory in a plane-wave PAW code, using PBE, a GGA functional, with spin. DFT starts from a learned potential's guess (PET-MAD or PET-OMat) where that lies near the starting structure, and from the starting structure too where the guess goes far. A few collinear magnetic orders are tried wherever a moment survives, and the relaxation keeps the starting symmetry unless such an order lowers it. All this is at 0 K, for perfectly ordered crystals, without zero-point energy, spin–orbit coupling, a Hubbard U or long-range dispersion forces."}, "values": {"volume_Å3_per_atom": 26.18, "density_g_per_cm3": 2.9, "formation_energy_eV_per_atom": -0.375, "band_gap_eV": 2.33, "least_direct_gap_eV": 2.44, "magnetic_order": "none"}, "structure": {"cell": {"a": 5.86, "c": 9.147}, "sites": [["In", "2a", 0, 0, 0], ["P", "2c", 0, 0.5, 0.25], ["S", "8g", 0.1964, 0.2735, 0.3685]], "relaxed_in": "PBE", "starting_structure": "a measured one from the Crystallography Open Database", "before_relaxation": {"space_group": "I-4", "cell": {"a": 5.623, "c": 9.058}, "sites": [["In", "2a", 0, 0, 0], ["P", "2c", 0, 0.5, 0.25], ["S", "8g", 0.1943, 0.2611, 0.3698]]}}, "measured": ["Measured at an unlisted temperature: a = 5.623 Å and c = 9.058 Å (Diehl and Carpentier, Acta Crystallographica B 34, 1097, 1978; COD 2106498). The relaxed volume is 9.7% larger. In the measured cell, the relaxed fractional coordinates put every atom within 0.08 Å of its measured place."], "notes_on_the_results": {"notes": ["Relaxed InPS₄: space group I-4, 6 atoms in the primitive cell, 26.18 Å³ per atom, 2.90 g/cm³", "Neighbours: In has 4 S at 2.52 Å [InS₄ tetrahedron, angles 103 to 123°]. P has 4 S at 2.06 Å. S has 1 P at 2.06 Å and 1 In at 2.52 Å (P–S–In 108°).", "Formation energy: −0.375 eV per atom, from tetragonal In (space group I4/mmm), black P (space group Cmce; measured enthalpies start from red P or else from white P, which lies higher) and orthorhombic S₈ (space group Fddd).", "Magnetism: no moments survive from a start with parallel spins.", "Band gap (PBE): 2.33 eV, indirect, from the zone-boundary point k = (0.5, 0.5, 0) to Γ. The least direct gap is 2.44 eV, at the zone-boundary point k = (0.5, 0.5, 0). Here k is in the reciprocal axes of the conventional cell."]}, "run_times": {"this_calculation": ["PBE single point, 2 runs (6 atoms): 6 s (4×4×4 k-mesh, spin-polarised) and 6 s (245 k-points) on 4 vCPUs (AMD EPYC).", "PBE relaxation (6 atoms, 4×4×4 k-mesh, 6 steps): 7 s on 4 vCPUs (AMD EPYC).", "PBE single point with band energies, 2 runs (6 atoms, 4×4×4 k-mesh): 5 s (bands at 18 k-points) and 6 s (bands at 63 k-points) on 4 vCPUs (AMD EPYC).", "Together these used 2.0 vCPU-minutes."]}}